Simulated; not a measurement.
{"formula": "C22H22CoN4O6", "space_group": "P-1", "property": "Bader charges", "method": {"name": "r²SCAN+rVV10, with Bader's analysis of the density", "program": "our DFT code", "known_error": "In our tests on over 100 crystals, our DFT code's and VASP's mean charges of an element differed by 0.01 e in the median, and by about 0.3 e at most, in perchlorates, where our DFT code's match a calculation with all the electrons."}, "notes": ["Sites are numbered by element in the order of the structure's list, and are given only where an element's atoms differ by 0.05 e or more.", "A Bader charge is not an oxidation state: in a salt it's usually smaller, and in an alloy it also counts how the atoms share the space.", "Our own script averages the atoms' charges, and gives any maximum of the density on a bond between two like atoms of a non-metal or metalloid to those atoms.", "The remaining notes are on the crystal's structure and ground state.", "Without a U, the gap in r²SCAN+rVV10 of a compound with moments on an open d shell can be several times too narrow.", "r²SCAN+rVV10 can choose the wrong magnetic order, or give one to a crystal that really has none."], "caution": "The crystal's structure or ground state is in some doubt; see the notes after the results.", "values": {"mean_charges_e": {"N": -1.08, "H": 0.18, "Co": 1.42, "C": 0.3, "O": -1.26}, "charges_of_unlike_sites_e": {"N1": -0.82, "N2": -1.34, "H1": 0.12, "H2": 0.07, "H3": 0.09, "H4": 0.07, "H5": 0.06, "H6": 0.11, "H7": 0.08, "H8": 0.62, "H9": 0.08, "H10": 0.64, "H11": 0.04, "C1": 0.56, "C2": 0.68, "C3": -0.01, "C4": 0.51, "C5": -0.04, "C6": -0.01, "C7": -0.04, "C8": -0.03, "C9": 1.7, "C10": -0.03, "C11": -0.04}, "mean_basin_volumes_Å3": {"N": 14.0, "H": 5.6, "Co": 9.3, "C": 9.8, "O": 16.4}}, "structure": {"cell": {"a": 6.606, "b": 8.459, "c": 9.787, "alpha": 96.05, "beta": 94.95, "gamma": 93.97}, "sites": [["N", "2i", 0.0124, 0.5373, 0.5663], ["N", "2i", 0.1, 0.7668, 0.9591], ["H", "2i", 0.0121, 0.7574, 0.7517], ["H", "2i", 0.1536, 0.8927, 0.4026], ["H", "2i", 0.195, 0.7547, 0.1638], ["H", "2i", 0.1835, 0.2682, 0.5124], ["H", "2i", 0.1781, 0.2259, 0.6868], ["H", "2i", 0.2995, 0.3514, 0.8828], ["H", "2i", 0.2922, 0.8276, 0.6327], ["H", "2i", 0.3347, -0.0042, 0.8716], ["H", "2i", 0.3305, 0.4873, 0.1213], ["H", "2i", 0.3516, 0.1202, 1.0015], ["H", "2i", 0.3889, 0.336, 0.6385], ["Co", "1a", 0, 0, 0], ["C", "2i", 0.0843, 0.6941, 0.8306], ["C", "2i", 0.1245, 0.4666, 0.6529], ["C", "2i", 0.1535, 0.5439, 0.796], ["C", "2i", 0.188, 0.6923, 0.0608], ["C", "2i", 0.2463, 0.4691, 0.9026], ["C", "2i", 0.263, 0.5445, 0.0364], ["C", "2i", 0.2229, 0.3152, 0.6196], ["C", "2i", 0.3055, 0.9385, 0.4457], ["C", "2i", 0.3418, 0.0708, 0.2305], ["C", "2i", 0.382, 0.9036, 0.5744], ["C", "2i", 0.4231, 0.0349, 0.3704], ["O", "2i", 0.1565, 0.0272, 0.1928], ["O", "2i", 0.2645, 0.0844, 0.9133], ["O", "2i", 0.4625, 0.1396, 0.1581]], "relaxed_in": "r²SCAN+rVV10", "starting_structure": "a measured one from the Crystallography Open Database"}, "ground_state": {"method": "r²SCAN+rVV10", "program": "our DFT code", "energy_above_hull_meV_per_atom": 194, "magnetic_order": "ferromagnetic", "kind_of_order_is_decided_in_this_method": false}, "notes_on_the_results": {"notes": ["The basins leave out 7% of the cell, where the density is under 0.001 electrons per bohr³.", "The remaining notes are on the crystal's structure and ground state.", "Its volume ends 6% smaller than in the measured structure from which it began. The calculation leaves out thermal and zero-point expansion.", "The magnetic order is undecided, since the lowest states are too close to rank with confidence.", "The gap depends on the order: in r²SCAN+rVV10 and on the same k-points, another state, with opposed spins and no net moment, has a gap that is 0.06 eV wider."]}, "run_times": {"this_property": ["Our DFT code, r²SCAN+rVV10 single point with Bader charges (55 atoms, 96 k-points, spin-polarised): 3.4 min on 16 vCPUs (AMD EPYC)."]}}